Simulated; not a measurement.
{"formula": "C2H4N8O2Rb2", "space_group": "P2_1/c", "property": "effective masses", "method": {"name": "r²SCAN+rVV10 without spin–orbit coupling or phonons, as the bare bands' conductivity masses, averaged over each edge's carriers at 300 K", "program": "The DFT code and BoltzTraP2 26.3.1"}, "notes": ["A carrier's mass is the harmonic mean over directions.", "The distance to the next band is the least at one k-point, among the states within 0.1 eV of the edge.", "Values are capped at 50 mₑ. A heavier mass is only rough, and the interpolation's noise can make it far too light.", "Coordinates of k are in the reciprocal axes of the conventional cell.", "The remaining notes are on the crystal's structure and ground state.", "The gap in r²SCAN+rVV10 is typically 20 to 30% too narrow, by our tests."], "caution": "Some of these results are doubtful; see the notes after them.", "structure": {"cell": {"a": 4.022, "b": 11.275, "c": 9.84, "beta": 92.63}, "sites": [["Rb", "4e", 0.2357, 0.0962, 0.1706], ["C", "4e", 0.0856, 0.5559, 0.994], ["O", "4e", 0.2731, 0.0903, 0.8703], ["N", "4e", 0.1039, 0.617, 0.8778], ["N", "4e", 0.2467, 0.6115, 0.0976], ["N", "4e", 0.2832, 0.7131, 0.9114], ["N", "4e", 0.3665, 0.7096, 0.042], ["H", "4e", 0.1515, 0.1059, 0.7832], ["H", "4e", 0.405, 0.1626, 0.8886]], "relaxed_in": "r²SCAN+rVV10", "starting_structure": "a calculated one from the Materials Cloud three-dimensional crystals database, as copied in the data set Massive Atomic Diversity"}, "values": {"electron_mass_mₑ": 6.3, "electron_masses_by_direction_mₑ": {"along a": 2.7, "along b": 14, "normal to the ab plane": 26}, "electron_density_of_states_mass_mₑ": 5.9, "effective_density_of_conduction_states_at_300_K_per_cm3": 3.6e+20, "conduction_bottom_at": "Γ", "distance_to_the_next_conduction_band_eV": 0.0, "hole_mass_mₑ": 5.1, "hole_masses_by_direction_mₑ": {"along a": 1.7, "along b": "over 50", "normal to the ab plane": "over 50"}, "hole_density_of_states_mass_mₑ": 10, "effective_density_of_valence_states_at_300_K_per_cm3": 8.1e+20, "valence_top_at": "zone-boundary point k = (0.5, 0, 0)", "distance_to_the_next_valence_band_eV": 0.0}, "ground_state": {"method": "r²SCAN+rVV10", "program": "dft", "energy_above_hull_meV_per_atom": 162, "magnetic_order": "none"}, "notes_on_the_results": {"notes": ["Holes, whose edge lies at the zone-boundary point k = (0.5, 0, 0): 1.74 mₑ along a, 68 along b and 980 normal to the ab plane, with a harmonic mean of 5.08. Their density-of-states mass, with all bands and valleys, is 10.1 mₑ. Two bands meet at the edge."], "on_the_method": {"known_error": "We have no test on bands as narrow as its electrons' and holes', whose masses depend strongly on the functional, and whose real carriers often hop as small polarons."}}, "run_times": {"this_property": ["r²SCAN+rVV10 single point with band energies, 6 runs (36 atoms, 20 k-points): from 6 s (bands at 1 k-point) to 36 s (bands at 320 k-points) on 16 vCPUs (AMD EPYC), summing to 1.9 min.", "BoltzTraP2, band interpolation and Boltzmann transport (36 atoms, 6 bands, 232 irreducible k-points): 5 s on 4 vCPUs (AMD EPYC).", "Together these used 32 vCPU-minutes."]}}